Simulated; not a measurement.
{"formula": "C2H12Fe2N2O10P2", "space_group": "P2_1/c", "property": "refractive index and optical absorption", "method": {"name": "r²SCAN+U+rVV10 by independent particles, moved to HSE06's gap, without excitons, local fields, phonons or spin–orbit coupling", "program": "dft", "known_error": "We have no test on magnets, and in our tests on 54 other crystals with direct gaps over 1.2 eV, it missed the refractive index measured below the gap by 3% on average."}, "notes": ["In a magnet one shift for all transitions is crude, and those within an ion's own shell, which colour many such crystals, are missing. Local fields would lower the index and the absorption most for light polarised perpendicular to its layers. In our tests on four layered semiconductors, that index less the one within the layers was 0.2 to 0.6 too high, so a large birefringence may be half the real one, and a small one many times too small or of the wrong sign.", "The onsets share the error of HSE06's gap. In our tests on 44 magnetic insulators of 3d metals, HSE06 missed the measured gap, mostly an edge of absorption, by 0.7 eV on average, and was usually too wide.", "Coordinates of k are in the reciprocal axes of the conventional cell.", "The remaining notes are on the crystal's structure and ground state.", "In our tests on oxides, the gap in r²SCAN with a U missed measured ones by 0.5 eV on average, and was about as often too wide as too narrow.", "r²SCAN+U+rVV10 can choose the wrong magnetic order, or give one to a crystal that really has none."], "values": {"refractive_index_at_long_wavelengths": 1.73, "electronic_permittivity": 2.98, "refractive_index_at_589_nm": 1.76, "refractive_index_at_589_nm_by_polarisation": {"at 35° from c": 1.72, "along b": 1.78, "at 39° from a": 1.78}, "birefringence_at_long_wavelengths": 0.055, "birefringence_at_589_nm": 0.065, "abbe_number": 27, "onset_of_direct_absorption_at_1_per_μm_eV": 3.82, "onset_above_band_gap_eV": 0.04, "onset_of_direct_absorption_at_10_per_μm_eV": 4.34, "direct_absorption_at_589_nm_per_μm": 0, "efficiency_of_an_ideal_solar_cell_0.5_μm_thick_by_direct_absorption_percent": 0.2}, "structure": {"cell": {"a": 4.491, "b": 6.125, "c": 18.371, "beta": 94.3}, "sites": [["N", "4e", 0.0557, 0.2344, 0.4524], ["H", "4e", 0.0946, 0.6067, 0.0623], ["H", "4e", 0.1435, 0.2194, 0.9048], ["H", "4e", 0.2198, 0.659, 0.4681], ["H", "4e", 0.221, 0.1751, 0.4897], ["H", "4e", 0.2735, 0.5237, 0.5545], ["H", "4e", 0.3688, 0.614, 0.6897], ["Fe", "4e", 0.0039, 0.6411, 0.2542], ["C", "4e", 0.108, 0.5886, 0.5135], ["P", "4e", 0.4919, 0.1, 0.6539], ["O", "4e", 0.1542, 0.6136, 0.6933], ["O", "4e", 0.2361, 0.1055, 0.7083], ["O", "4e", 0.3211, 0.105, 0.3257], ["O", "4e", 0.3254, 0.6888, 0.3333], ["O", "4e", 0.3588, 0.0832, 0.576]], "relaxed_in": "r²SCAN+U+rVV10 (U = 2.5 eV on Fe)", "starting_structure": "a measured one from the Crystallography Open Database"}, "ground_state": {"method": "r²SCAN+U+rVV10", "program": "dft", "energy_above_hull_meV_per_atom": 60, "magnetic_order": "antiferromagnetic"}, "notes_on_the_results": {"notes": ["Every transition is moved up by 1.05 eV, which makes the least direct gap 3.82 eV, as in HSE06. The band gap in HSE06 is 3.78 eV, and without phonons nothing is absorbed between the two.", "The transition across r²SCAN+U+rVV10's least direct gap, at the zone-boundary point k = (0, 0.5, 0), is weak: its Kane energy 2|p|²/m is 0.09 eV, as a mean over polarisations. Several states lie at each end, and the Kane energy is summed over those at one end. The first transition at that point whose mean Kane energy is 1 eV or more lies 2.27 eV higher.", "Some polarisation reaches 1 per μm at 3.82 eV, and at 3.91 eV all of them do, a spread of 0.09 eV. The first polarisation lies along b and the last nearly perpendicular to the ab plane, 90° apart.", "Up to 11 eV, the mean ε₂, smoothed by 0.1 eV, has peaks of 1.0 at 4.5 eV, 1.6 at 5.7 eV and 1.6 at 6.3 eV."]}, "run_times": {"this_property": ["HSE06 single point with band energies (60 atoms, 18 k-points, bands at 6 k-points, spin-polarised): 89 s on 16 vCPUs (AMD EPYC).", "r²SCAN+U+rVV10 single point with independent-particle optics (60 atoms, 72 k-points, 284 bands, k·p interpolation between the k-points, spin-polarised): 2.8 min on 16 vCPUs (AMD EPYC).", "r²SCAN+U+rVV10 single point with independent-particle optics (60 atoms, 72 k-points, 1 k-point for the optics, 101 empty bands, spin-polarised): 2.4 min on 16 vCPUs (AMD EPYC).", "Together these used 1.8 vCPU-hours."]}}